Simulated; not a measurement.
{"material": "amorphous Zn₆₅In₂₅Sn₁₀ oxide", "nominal_atomic_percent": {"In": 11.24, "O": 55.06, "Sn": 4.49, "Zn": 29.21}, "how_its_cells_were_made": "The learned potential PET-MAD-S 1.6 cooled 6 melts of about 99 atoms (starting temperature 2700 to 3300 K) at 60 to 650 K/ps, with its pressure corrected to DFT's, to 45% of their starting temperature, and then to 300 K in a few ps. VASP, in r²SCAN+rVV10 without spin, then relaxed each glass's atoms and volume at 0 K. Springs kept the hot anions from pairing. So fast a quench leaves more disorder than a real glass has, and the composition may really crystallise or unmix.", "cell": "Number 4 of 6. One cell's values scatter about the glass's.", "atoms_in_the_cell": {"In": 10, "O": 54, "Sn": 5, "Zn": 29}, "structure": {"method": "A learned potential's quench, last relaxed in r²SCAN+rVV10 by our DFT code.", "cubic_cell_side_angstrom": 10.707, "positions_angstrom": {"In": [[2.27, 9.77, 9.17], [7.89, 8.57, 1.89], [8.6, 3.02, 10.46], [0.43, 9.47, 3.89], [9.57, 4.76, 7.28], [10.14, 2.05, 5.32], [7.42, 10.13, 9.85], [0.63, 3.65, 1.77], [6.51, 2.5, 5.37], [6.26, 6.68, 6.65]], "O": [[5.43, 2.34, 7.36], [2.84, 10.48, 0.35], [0.37, 3.74, 6.33], [0.56, 3.04, 3.83], [5.55, 10.33, 9.04], [8.8, 10.31, 0.89], [9.02, 7.14, 0.68], [3.27, 3.68, 5.83], [8.77, 0.82, 4.23], [9.74, 8.2, 2.98], [8.93, 8.83, 9.05], [7.63, 6.57, 3.01], [3.16, 1.01, 5.11], [4.11, 4.69, 0.03], [5.03, 5.6, 8.13], [6.19, 9.4, 0.76], [4.23, 7.44, 1.52], [1.99, 6.12, 7.63], [4.77, 1.92, 0.28], [4.82, 8.12, 6.92], [10.25, 6.19, 5.57], [3.26, 10.64, 7.6], [5.97, 4.72, 5.44], [2.5, 2.75, 8.43], [3.25, 7.97, 9.61], [6.9, 9.44, 3.47], [7.87, 5.83, 7.75], [5.69, 2.05, 3.56], [6.05, 0.21, 5.67], [0.49, 0.64, 6.46], [1.66, 8.04, 2.71], [9.37, 2.74, 1.59], [4.7, 6.99, 4.36], [2.79, 2.73, 2.31], [9.78, 9.2, 5.54], [0.82, 8.25, 0.14], [4.85, 4.69, 2.69], [1.3, 2.51, 0.15], [10.2, 5.33, 2.53], [0.29, 0.14, 9.2], [1.52, 5.61, 0.84], [8.33, 0.04, 7.17], [0.54, 0.32, 2.57], [7.54, 7.97, 5.71], [2.33, 5.52, 3.6], [7.47, 1.56, 9.56], [1.82, 8.6, 5.29], [7.62, 4.83, 10.67], [6.55, 7.19, 9.85], [10.22, 5.93, 9.02], [4.09, 10.02, 2.71], [0.86, 8.59, 7.92], [9.69, 2.99, 8.69], [8.37, 2.98, 6.18]], "Sn": [[0.21, 7.04, 1.67], [3.38, 5.63, 1.65], [8.46, 6.8, 9.45], [7.8, 9.95, 5.22], [10.12, 9.9, 7.49]], "Zn": [[5.49, 1.59, 9.19], [5.2, 8.47, 3.18], [0.71, 2.08, 9.01], [3.67, 7.04, 7.95], [2.79, 8.88, 1.42], [4.8, 4.12, 7.09], [2.43, 2.5, 4.2], [5.13, 9.96, 7.19], [8.26, 1.87, 7.79], [0.87, 7.29, 6.47], [9.35, 0.92, 2.33], [5.01, 8.22, 10.4], [3.47, 1.79, 6.96], [1.98, 4.25, 7.27], [0.54, 4.92, 4.48], [2.19, 10.32, 6.03], [4.77, 0.41, 4.12], [1.94, 1.09, 1.47], [8.37, 5.4, 1.68], [10.28, 9.66, 10.62], [1.19, 6.89, 9.37], [8.91, 7.18, 4.56], [6.16, 5.75, 3.72], [3.15, 3.05, 10.29], [3.98, 4.88, 4.53], [4.79, 0.09, 1.0], [4.81, 2.84, 2.04], [5.76, 5.38, 9.96], [2.85, 7.42, 4.2]]}}, "density": {"method": "The volume that VASP's r²SCAN+rVV10 gave after the learned potential's quench.", "known_error": "It was 4% from the measured density (root mean square) in 45 oxide glasses and dense films.", "g_per_cm3": 6.09}, "thermal_conductivity": {"method": "Calculated by the harmonic theory of Allen and Feldman, in r²SCAN+rVV10 without spin, by our plane-wave PAW DFT code. That relaxed the cell's atoms again at its volume, to 0.003 eV/Å, and found its force constants by perturbation theory, at 500 eV and Γ. They were interpolated to 4×4×4 wavevectors, with the long-ranged forces of the Born charges. A mode's diffusivity sums its couplings to the others by the heat flux, and we gave that sum's delta function a Gaussian's standard deviation of 0.96 meV, which is four spacings of the lower half of the modes. The modes have Bose–Einstein statistics, and the structure is frozen at every temperature. Anharmonicity, the long free paths of sound waves, any electrons' heat and a film's interfaces are left out.", "known_error": "It usually reads low, and it failed its check on films. For about 55 bulk oxide glasses at room temperature, it gave a median 0.8 of the measured value, and 0.65 to 1.1 for eight in ten. About a quarter of those were measured as diffusivities, which we multiplied by our own heat capacities. For 19 oxide and nitride films the median was 0.8 too, but that range was 0.5 to 1.6, and it predicted the changes between one laboratory's films no better than assuming none. In–Zn and In–Ga–Zn oxides read 0.45 to 0.75, and no oxide of Hf or Zr could be checked. Other temperatures are nearly unchecked, and the cold values can be much lower still, as Si₃N₄'s was at 100 K.", "at_300_k_w_per_m_k": 0.781, "along_x_y_and_z_at_300_k_w_per_m_k": [0.76, 0.781, 0.803], "by_temperature_w_per_m_k": {"100 K": 0.465, "150 K": 0.596, "200 K": 0.683, "250 K": 0.741, "300 K": 0.781, "400 K": 0.829, "500 K": 0.854, "600 K": 0.869}}, "dielectric_response": {"method": "Perturbation theory in r²SCAN+rVV10 by our DFT code, on a shifted 2×2×2 mesh, with the ions' part from the harmonic modes at Γ. One soft mode can dominate that part in a cell.", "known_error": "These weren't themselves checked against measurements. In 356 oxide cells both constants were a median 2% above those of a method in VASP, whose static constant erred by about 25% against measured oxides. That one was 1.6 to 1.8 times too high for five of nine films with much La or Zr, and only 0.4 to 0.6 of the four highest measured constants, those of Nb₂O₅, SrTa₂O₆, LaLuO₃ and a bismuth borate.", "electronic_dielectric_constant": 4.47, "static_dielectric_constant": 16.7, "mean_born_charges_e": {"In": 3.21, "O": -2.1, "Sn": 3.91, "Zn": 2.12}}, "notes_on_the_results": {"remarks": ["1 of the 6 melts showed Bragg peaks at first, and ended amorphous only when cooled again, faster."]}, "run_times": ["r²SCAN+rVV10 relaxation, perturbation theory with a field and Allen–Feldman sums in our DFT code (98 atoms): 647 s on 16 vCPUs (AMD EPYC)."]}